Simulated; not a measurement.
{"formula": "Pt4Cu3Al", "space_group": "I4/mmm", "property": "Bader charges", "method": {"name": "r²SCAN, with Bader's analysis of the density", "program": "our DFT code", "known_error": "In our tests on over 100 crystals, our DFT code's and VASP's mean charges of an element differed by 0.01 e in the median, and by about 0.3 e at most, in perchlorates, where our DFT code's match a calculation with all the electrons."}, "notes": ["Sites are numbered by element in the order of the structure's list, and are given only where an element's atoms differ by 0.05 e or more.", "A Bader charge is not an oxidation state: in a salt it's usually smaller, and in an alloy it also counts how the atoms share the space.", "Our own script averages the atoms' charges, and gives any maximum of the density on a bond between two like atoms of a non-metal or metalloid to those atoms.", "Electrons between the atoms, as in an electride, count as an atom's unless the density has a maximum there.", "The values leave out spin–orbit coupling."], "structure": {"cell": {"a": 3.98, "c": 13.728}, "sites": [["Pt", "8g", 0, 0.5, 0.1233], ["Cu", "2a", 0, 0, 0], ["Cu", "4e", 0, 0, 0.249], ["Al", "2b", 0, 0, 0.5]], "relaxed_in": "r²SCAN", "starting_structure": "a calculated one from the Alexandria database"}, "values": {"mean_charges_e": {"Pt": -0.82, "Cu": 0.37, "Al": 2.2}, "charges_of_unlike_sites_e": {"Cu1": 0.33, "Cu2": 0.38}, "mean_basin_volumes_Å3": {"Pt": 18.4, "Cu": 10.1, "Al": 4.7}}, "ground_state": {"method": "r²SCAN", "program": "our DFT code", "energy_above_hull_meV_per_atom": 0, "magnetic_order": "none"}, "run_times": {"this_property": ["Our DFT code, r²SCAN single point with Bader charges (8 atoms, 800 k-points): 23 s on 4 vCPUs (AMD EPYC)."]}}